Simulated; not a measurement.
{"formula": "KSrCoH6", "space_group": "F-43m", "property": "point defect", "of": {"defect": "H vacancy"}, "method": {"name": "r²SCAN supercell at one k-point, searched from several starting structures in PBEsol, corrected for its size, and set against HSE06's band edges", "program": "VASP 6.6.1, with our DFT code for the band edges and the permittivity, our DFT code for the search for higher spins, and pydefect 0.10.1 for the correction", "known_error": "Seven anion vacancies' levels were 0.6 eV from measured ones on average; formation energies were 0.5 eV off for Schottky and Frenkel pairs, nearly all in halides, and a like calculation of neutral oxygen vacancies was 0.8 eV off."}, "notes": ["Charges from +1 to −1 were calculated, in a supercell of 72 atoms whose images lie 10.7 Å apart. There, at one mean-value k-point, away from Γ, VASP relaxed five defect structures with PBEsol, and then, with r²SCAN, the best at each charge that the defect held. A relaxation stops, often at its first step in the second functional, once it is predicted to gain under 4 meV more in the first or 8 meV in the second, and that gain is counted. One that runs out of steps may have up to 50 meV left. The size correction (after Kumagai and Oba) uses a static permittivity of 7.7.", "The remaining notes are on the crystal's structure and ground state.", "The gap in r²SCAN is typically 20 to 30% too narrow, by our tests."], "caution": "Some of these results are doubtful; see the notes after them.", "structure": {"cell": {"a": 7.536}, "sites": [["K", "4a", 0, 0, 0], ["Sr", "4b", 0.5, 0.5, 0.5], ["Co", "4c", 0.25, 0.25, 0.25], ["H", "24g", 0.0448, 0.25, 0.25]], "relaxed_in": "r²SCAN", "starting_structure": "a calculated one, made by putting other elements into a structure from the Materials Project or the Crystallography Open Database and relaxing it with the learned potential PET-OMat"}, "values": {"host_band_gap_eV": 4.38, "stable_charges": [1, 0, -1], "transition_levels": [{"charges": "+1/0", "above_valence_band_eV": 2.12, "below_conduction_band_eV": 2.25}, {"charges": "0/-1", "above_valence_band_eV": 4.31, "below_conduction_band_eV": 0.07}], "formation_energy_with_fermi_level_at_valence_band_top_eV": {"+1": -1.42, "0": 0.71, "-1": 5.02}, "formation_energy_with_fermi_level_in_mid_gap_eV": 0.71, "growth_for_these_energies": {"chemical_potentials_from_elements_at_0_K_eV": {"H": -0.53}, "in_equilibrium_with": ["elemental Co", "solid KH from the Materials Project", "solid Sr₂CoH₆ (structure by analogy)"]}, "unpaired_electrons": {"+1": 0, "0": 1, "-1": null}, "capture_of_a_carrier": {"charge_before": 1, "captures": "electron", "zero_phonon_line_eV": 2.25, "relaxation_energy_eV": 0.84, "mean_phonon_energy_meV": 139, "huang_rhys_factor": null, "classical_barrier_to_nonradiative_capture_eV": 0.6, "emission_peak_if_radiative_eV": 1.41, "emission_width_at_300_K_eV": null}}, "ground_state": {"method": "r²SCAN", "program": "our DFT code", "energy_above_hull_meV_per_atom": 0, "magnetic_order": "none"}, "notes_on_the_results": {"notes": ["Aligned by the mean electrostatic potential, HSE06's valence-band top lies 1.50 eV below r²SCAN's, and its conduction-band bottom 0.50 eV above r²SCAN's, whose gap is 2.37 eV with the supercell's settings. Unless it is said below, a deep level stays put while those edges move, so its depth changes by that edge's shift.", "At a charge of +1, its nearest Co (at first 1.55 Å away) moves by under 0.05 Å on average. At a charge of 0, with one unpaired electron and 83% of the atoms' spin on one Co, its nearest Co (at first 1.55 Å away) moves about 0.05 Å outwards. At a charge of −1, its nearest Co (at first 1.55 Å away) moves about 0.1 Å outwards.", "By these energies the crystal can't form from H₂ at 1000 K and 1 bar (−0.71 eV for H), so the growth that needs the least of that gas is taken, whether or not it is the best.", "Where a closed shell's last filled and first empty orbitals lay close in energy and were at least partly localised, our DFT code relaxed it in r²SCAN both without spin and as a triplet. For the charge of +1, where they lay 0.99 eV apart, the triplet lies 0.34 eV higher than the closed shell. For the charge of −1, where they lay 0.35 eV apart, the triplet puts an electron into the conduction band, and so isn't counted as a state of the defect; its total energy is 0.06 eV higher than the closed shell's. With the true, wider gap the defect might hold such a triplet, so the spin at −1 is unsure in r²SCAN. No state with opposed spins and no net moment was sought.", "At a charge of +1 the defect can capture an electron from the conduction-band bottom, which frees 2.25 eV. The atoms then move, by 2.9 amu^½ Å in mass-weighted distance, and give 0.84 eV to phonons, so the emission peaks at 1.41 eV. Of that relaxation, 0.38 eV is the correction for the cell's size, mostly for the ions' polarisation beyond it. The motion and its forces are only those within the cell. By the forces that set off that motion, the phonons' mean energy is 139 meV, and so the Huang–Rhys factor is 6.0. The band's width isn't given, since that one phonon energy would overstate it. The two states' parabolas cross 0.60 eV up, which is the classical barrier to capture without light. Any error in HSE06's gap passes into these energies. Stiff modes rule the phonons' mean energy, and far softer ones the atoms' motion, so that Huang–Rhys factor can't be trusted. In our tests in GaN, this method's emission peaks were 0.15 to 0.9 eV too low.", "With the Fermi level less than 1.42 eV above the valence-band top its energy is below zero, so it would form until it had pushed the Fermi level back.", "The level (0/−1) lies inside r²SCAN's own conduction band, and would leave the gap if it moved with that edge to HSE06's. The level (0/−1) lies so near the conduction-band bottom that the charge −1 may not be stable. HSE06 may make the gap of a non-magnetic compound of Co far too wide, as it does pyrite's by over 1 eV, so levels may lie nearer one edge or both than is given. The edges' error also passes into the formation energies of charged states, and of those with a shallow or localised carrier."]}, "run_times": {"this_property": ["Our DFT code, r²SCAN single point (9 atoms, 5×5×5 k-mesh): 6 s on 4 vCPUs (Intel Xeon).", "Our DFT code, HSE06 single point with band energies (9 atoms, 5×5×5 k-mesh, bands at 2 k-points): 15 s on 16 vCPUs (Intel Xeon).", "Our DFT code, r²SCAN single point with band energies (9 atoms, 6×6×6 k-mesh, bands at 4 k-points): 9 s on 4 vCPUs (Intel Xeon).", "Our DFT code, r²SCAN DFPT Γ-point phonons, permittivity and Born charges with their ground state (9 atoms, 5×5×5 k-mesh, further k-points of its own for the field's response): 47 s on 4 vCPUs (Intel Xeon).", "pydefect, finite-size charge corrections, 7 runs: 1 to 3 s each on 4 vCPUs, summing to 15 s.", "Our DFT code, r²SCAN relaxation of a supercell's atoms, to compare its spins, 4 runs (71 atoms, 1 k-point): from 44 s (2 steps) to 4.6 min (spin-polarised, 4 steps) on 4 vCPUs (Intel Xeon), summing to 9.7 min.", "Its runs, timed or not, include those on the perfect crystal, and any on an element, but not those behind its hull of competing phases."]}}